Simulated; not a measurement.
{"formula": "NbCoIrZn", "space_group": "F-43m", "property": "magnetic ordering temperature, exchange couplings and magnons", "method": {"name": "r²SCAN linear response, with a classical Monte Carlo", "program": "The DFT code and UppASD 6.0.2"}, "notes": ["The spins are turned slightly, with all the electrons free to relax, and the energy is mapped on E = −Σ J e·e over pairs of unit vectors, so a positive J favours parallel spins.", "The Curie–Weiss temperature is much rougher than an ordering temperature, and can have the wrong sign where couplings compete.", "A coupling's neighbours are the number of such pairs that an atom of its first site has, on average.", "The values leave out spin–orbit coupling.", "The remaining notes are on the crystal's structure and ground state.", "r²SCAN can give a metal moments that are too large, or that the real one lacks, and can choose the wrong order."], "caution": "Some of these results are doubtful; see the notes after them.", "structure": {"cell": {"a": 6.098}, "sites": [["Nb", "4a", 0, 0, 0], ["Co", "4c", 0.25, 0.25, 0.25], ["Ir", "4d", 0.75, 0.75, 0.75], ["Zn", "4b", 0.5, 0.5, 0.5]], "relaxed_in": "r²SCAN", "starting_structure": "a calculated one from the Alexandria database"}, "values": {"neel_temperature_K": 458, "mean_field_temperature_K": 601, "curie_weiss_temperature_K": 119, "model_keeps_the_order": true, "magnon_bandwidth_meV": 430, "fastest_magnon_speed_km_per_s": 80, "mean_spins_with_what_they_induce_μB": {"Co": 1.29}, "chief_couplings": [{"pair": "Co–Co", "distance_Å": 4.31, "neighbours": 12, "spins": "67% opposed", "J_meV": -7.5}, {"pair": "Co–Co", "distance_Å": 6.09, "neighbours": 4, "spins": "parallel", "J_meV": 19.5}, {"pair": "Co–Co", "distance_Å": 6.11, "neighbours": 2, "spins": "parallel", "J_meV": 22.3}, {"pair": "Co–Co", "distance_Å": 7.47, "neighbours": 24, "spins": "67% opposed", "J_meV": -0.6}, {"pair": "Co–Co", "distance_Å": 9.63, "neighbours": 8, "spins": "opposed", "J_meV": 0.48}, {"pair": "Co–Co", "distance_Å": 9.63, "neighbours": 8, "spins": "parallel", "J_meV": 0.35}]}, "ground_state": {"method": "r²SCAN", "program": "dft", "energy_above_hull_meV_per_atom": 0, "magnetic_order": "antiferromagnetic"}, "notes_on_the_results": {"notes": ["In this calculation it is a metal.", "All of one atom's couplings add up to: Co +152 meV. In such a sum each counts as positive where it favours this order. The model fades them out between 12 and 24 Å, and each sum is of the faded ones, though the chief couplings are given whole. Pairs that the crystal's symmetry relates have different couplings in this order, which no Heisenberg model on a rigid lattice would give. The couplings are therefore averaged, and then add up to: Co +155 meV. In the model, parallel spins lie 62 meV per spin above this order, with the structure held.", "In the model this order is stable against every small turn, so no spiral, canting or other order lies lower. That is for the averaged couplings. With those that were calculated, a small turn lowers this order's energy. But the DFT code, with all the couplings that its k-mesh gives and none faded out, warned that the order is unstable. So it is doubtful that the order holds, though the model keeps it.", "The magnons are from linear spin-wave theory without anisotropy. The higher magnons would be broadened by the electrons' spin flips.", "The response is on a k-mesh of 864 points, with a smearing of 0.1 eV.", "A metal's distant couplings converge slowly. In our test on 142 metals of up to 16 atoms, by the force theorem, a k-mesh 1.5 times as fine, with the couplings faded out by 36 Å, changed the mean-field temperature by a median 1%. It changed those stiffnesses and magnon speeds that we would give as values by a median 3%, and one in ten by over 14%, and it reversed the order's stability against small turns in 9 of the metals.", "The remaining notes are on the crystal's structure and ground state.", "The crystal's relaxation moved far from the starting structure.", "The crystal's relaxation began in space group I-4m2 with 4 atoms in the primitive cell, and ended within 0.03 Å of the higher symmetry of space group F-43m."]}, "run_times": {"this_property": ["r²SCAN single point (8 atoms, 150 k-points, spin-polarised, light settings): 10 s on 4 vCPUs (AMD EPYC).", "r²SCAN single point with exchange couplings (8 atoms, 864 k-points, spin-polarised): 15 min on 8 vCPUs (Intel Xeon).", "UppASD, classical Heisenberg Monte Carlo temperature scan with the model's ground state and spin waves (2 spins and 1,006 couplings per cell, supercells of some thousands of spins): 7.1 min on 2 vCPUs (AMD EPYC).", "Together these used 2.2 vCPU-hours."]}}